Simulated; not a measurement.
{"film": "amorphous In–Ga–Zn oxide (In:Ga:Zn = 2:1:1)", "defect": "an oxygen vacancy", "method": "Plane-wave PAW DFT in VASP 6.6.1, with the potentials In_d, Ga_d_GW, Zn, O and H, at 450 eV, in a periodic amorphous cell of about 72 metal atoms, made self-consistent at the one k-point (¼, ¼, ¼). Each run begins with a rough one in PBEsol, which in a charged cell gives a BRMIX warning, as it starts from neutral atoms. Every run is a single point at a structure that r²SCAN relaxed in our DFT code, in a cell that a learned potential had quenched. A defect's structure is a minimum from a search about one site. It needn't be the lowest there, nor its charge the stable one. The cell has one defect for about 100 O, and a uniform background cancels any charge. Its O are matched to the perfect film's by the least movement, which also names any vacant site, and a distance from the defect is from the nearest of that site and its H. The O K edge is the absorption of X-rays by one O's 1s electron, in the dipole approximation, as the mean of three polarisations. The cell is made self-consistent, without spin, with a whole 1s electron or half of one taken from that O and from the cell, in the meta-GGA r²SCAN or LAK. With that density held, the empty levels are found at four special k-points. A line's energy is its level, plus the cost in total energy of the whole hole in the same functional, plus one constant for each method, which puts crystalline ZnO's highest peak at 537.6 eV, the median of seven published spectra, which span 1.1 eV. Lines are Gaussians, 1 eV wide at half height, and there are no vibrations or excitations of a second electron. Everything is for 528 to 548 eV. The edge is where the cross-section first reaches 0.25 Mb, the mean energy is weighted by it, and a peak is a maximum that stands out by 3% of the highest. An initial-state shift is the depth of r²SCAN's 1s level with no hole, less the mean in the perfect cell. For that, the levels of the half of the atoms that lie furthest from the defect are aligned with the perfect cell's. The O is the hydroxyl's, or at a vacancy the one within 4 Å whose level the vacancy changes most, up or down. It's compared with the O at the same site of the perfect film. A film's spectrum would be the mean over all its O. In, Ga and Zn count as bonded to O within 2.65, 2.35 and 2.5 Å, and to H within 2.45, 2.2 and 2.25, and H to O within 1.3.", "film's_making": "The film is modelled by 8 cubic, periodic and stoichiometric cells of 171 atoms, with no surface and no hydrogen of their own. A learned potential cooled each from a melt, at 10 K/ps from 1,900 to 700 K, at no pressure. r²SCAN relaxed the cells to zero pressure, though a cube keeps a shear stress of about 1 GPa, and aged them: it put a vacancy (neutral, and +2) or a proton at each O, or a hydride beside each metal atom, relaxed, undid that and relaxed again, and kept any form that was over 0.04 eV lower with no O–O or metal–metal bond. A wider search can still find lower ones. A sputtered or ALD film isn't made so, and its structure may differ.", "known_errors": "At three sites in r²SCAN with a whole hole, a 3×3×3 mesh in place of the four k-points changed the cross-section by 1% on average, and moved the edge and peaks by at most 0.1 eV, though a faint peak can come or go. No larger cell was tried, and no second code has repeated a spectrum.", "lab_check": "Six measured peaks of crystalline β-Ga₂O₃, In₂O₃ and Mg(OH)₂ were compared with our nearest ones. On the scale that we had fixed beforehand, from the highest peaks of ZnO and MgO, r²SCAN's with a whole hole were 1.0 eV off on average, or 30% of the peaks' spacing, which misses our bar of 15%. That matched different peaks of MgO, so after seeing the spectra we set the scale here on ZnO alone. On it the miss is 0.5 eV (15%) with a whole hole in either functional, which is no fresh test. Half a hole does as well on the oxides, but gives no separate first peak in the hydroxide. The heights weren't checked, and we found no measured spectrum of a film like these or of a defect.", "series": "O K edges: oxygen vacancies in amorphous In–Ga–Zn oxide (In:Ga:Zn = 2:1:1)", "cell": {"name": "cell 8, site 120", "atoms_with_no_defect": "In36 Ga18 Zn18 O99", "side_Å": 12.94, "film's_density_g/cm³": 6.1}, "charge": "0", "metals_about_the_vacant_site_in_the_perfect_film": "InGa2", "atoms_within_4_Å_of_the_defect_or_described_below,_by_their_numbers_in_this_cell,_xyz_in_Å": "the vacant site: 0.00 0.00 0.00; In 23: -0.52 0.78 1.31; Ga 37: 1.66 -0.18 0.23; O 137: -1.92 0.71 -0.46; Ga 40: -1.28 -0.33 -1.81; O 162: 1.95 0.93 -1.34; O 142: -1.01 -2.05 -1.26; O 84: 2.14 -1.95 -0.25; O 145: 0.70 2.64 1.17; O 92: -2.25 -0.42 1.92; O 116: -0.31 3.04 -1.40; Zn 55: -3.30 -0.70 0.22; O 76: -0.46 0.29 -3.34; O 87: 3.26 0.40 0.96; Zn 67: -2.08 2.79 -0.53; In 16: 0.93 -3.13 -1.56; In 9: 0.87 2.08 -2.89; O 149: -0.57 1.72 3.35; O 123: 1.33 -0.67 3.52; Zn 70: 2.81 -0.23 -2.71; Ga 49: 0.73 3.89 -0.14; O 161: 1.75 -1.82 -3.10", "O": "atom 137", "is": "the most changed O within 4 Å", "neighbours_(and_how_many_O_each_metal_has)": "Ga at 1.82 Å (4 O), Zn at 2.08 Å (4 O), Zn at 2.09 Å (4 O), In at 2.26 Å (4 O)", "from_the_defect_Å": 2.1, "in_the_perfect_film": "Ga at 1.92 Å (5 O), Ga at 1.98 Å (5 O), Zn at 2.04 Å (4 O), In at 2.29 Å (6 O)", "moved_from_there_Å": 0.52, "initial-state_shift_in_r²SCAN_eV": 0.4, "of_which_the_change_from_the_perfect_film_eV": 0.35, "absorption_in_the_perfect_film": {"cross-section_in_Mb_at_every_0.5_eV_from_528_eV": {"r²SCAN, whole hole": "0.00 0.00 0.00 0.00 0.00 0.01 0.03 0.07 0.16 0.33 0.69 1.15 1.36 1.21 0.89 0.66 0.54 0.50 0.52 0.58 0.62 0.63 0.59 0.62 0.62 0.52 0.45 0.48 0.55 0.56 0.55 0.51 0.47 0.44 0.43 0.42 0.41 0.40 0.39 0.39 0.42", "r²SCAN, half a hole": "0.00 0.00 0.00 0.00 0.01 0.03 0.06 0.11 0.19 0.35 0.64 1.00 1.27 1.26 1.05 0.83 0.71 0.68 0.71 0.77 0.80 0.69 0.68 0.74 0.69 0.58 0.56 0.62 0.64 0.67 0.69 0.64 0.55 0.51 0.50 0.48 0.47 0.45 0.44 0.47 0.51", "LAK, whole hole": "0.00 0.00 0.00 0.00 0.00 0.01 0.03 0.08 0.18 0.36 0.74 1.15 1.29 1.10 0.81 0.63 0.54 0.50 0.52 0.57 0.59 0.59 0.56 0.60 0.59 0.50 0.43 0.45 0.52 0.55 0.55 0.52 0.48 0.43 0.42 0.41 0.40 0.39 0.38 0.38 0.42"}, "peaks_in_eV_(and_Mb)": {"r²SCAN, whole hole": "534.0 (1.36), 538.3 (0.64), 539.7 (0.64), 542.4 (0.57)", "r²SCAN, half a hole": "534.2 (1.30), 537.8 (0.80), 539.5 (0.74), 542.9 (0.69)", "LAK, whole hole": "533.9 (1.29), 539.7 (0.61), 542.7 (0.55)"}, "edge_eV": {"r²SCAN, whole hole": 532.31, "r²SCAN, half a hole": 532.25, "LAK, whole hole": 532.24}, "mean_energy_eV": {"r²SCAN, whole hole": 538.89, "r²SCAN, half a hole": 539.08, "LAK, whole hole": 538.88}}, "absorption_with_the_defect": {"cross-section_in_Mb_at_every_0.5_eV_from_528_eV": {"r²SCAN, whole hole": "0.00 0.00 0.00 0.00 0.00 0.01 0.05 0.14 0.29 0.48 0.80 1.11 1.16 0.98 0.78 0.62 0.57 0.61 0.64 0.68 0.76 0.73 0.62 0.56 0.51 0.46 0.39 0.36 0.40 0.46 0.46 0.44 0.41 0.39 0.41 0.46 0.49 0.50 0.49 0.46 0.44", "r²SCAN, half a hole": "0.00 0.00 0.00 0.00 0.01 0.04 0.09 0.17 0.28 0.48 0.80 1.09 1.19 1.13 0.92 0.72 0.72 0.74 0.73 0.82 0.89 0.85 0.79 0.72 0.65 0.54 0.47 0.48 0.52 0.52 0.52 0.49 0.47 0.46 0.50 0.54 0.55 0.56 0.54 0.52 0.54", "LAK, whole hole": "0.00 0.00 0.00 0.00 0.00 0.01 0.06 0.16 0.32 0.52 0.83 1.10 1.10 0.89 0.70 0.58 0.55 0.60 0.61 0.65 0.73 0.69 0.59 0.53 0.49 0.44 0.37 0.34 0.38 0.44 0.46 0.44 0.41 0.40 0.41 0.45 0.48 0.48 0.47 0.45 0.44"}, "peaks_in_eV_(and_Mb)": {"r²SCAN, whole hole": "533.8 (1.17), 538.1 (0.77), 542.7 (0.47), 546.7 (0.50)", "r²SCAN, half a hole": "534.0 (1.19), 538.0 (0.89), 542.3 (0.52), 546.4 (0.56)", "LAK, whole hole": "533.7 (1.14), 538.1 (0.73), 542.8 (0.46), 546.5 (0.48)"}, "edge_eV": {"r²SCAN, whole hole": 531.89, "r²SCAN, half a hole": 531.87, "LAK, whole hole": 531.81}, "mean_energy_eV": {"r²SCAN, whole hole": 538.83, "r²SCAN, half a hole": 538.95, "LAK, whole hole": 538.82}}, "change_from_the_perfect_film_eV": {"edge": {"r²SCAN, whole hole": -0.42, "r²SCAN, half a hole": -0.38, "LAK, whole hole": -0.43}, "mean energy": {"r²SCAN, whole hole": -0.05, "r²SCAN, half a hole": -0.13, "LAK, whole hole": -0.06}}, "run_times": ["r²SCAN ground state, with core levels and field gradients, in VASP, 2 runs (170 to 171 atoms): 610 to 1,074 s each on 16 vCPUs (AMD EPYC, Intel Xeon).", "r²SCAN single point with a core hole, and its absorption at that density, in VASP, 2 runs (170 to 171 atoms): 2,493 to 2,606 s each on 16 vCPUs (AMD EPYC).", "r²SCAN single point with half a core hole, and its absorption at that density, in VASP, 2 runs (170 to 171 atoms): 1,581 to 2,993 s each on 16 vCPUs (AMD EPYC, Intel Xeon).", "LAK single point with a core hole, and its absorption at that density, in VASP, 2 runs (170 to 171 atoms): 1,607 to 2,288 s each on 16 vCPUs (AMD EPYC, Intel Xeon).", "LAK ground state, with core levels and field gradients, in VASP, 2 runs (170 to 171 atoms): 694 to 758 s each on 16 vCPUs (AMD EPYC, Intel Xeon)."]}